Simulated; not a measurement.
{"title": "On fluorinated α-Al₂O₃(0001), with 10.2 F per nm², one Al atom takes 3 H in exchange for the surface's halide", "sort": "ligand exchange", "process": "A model of a step in thermal atomic layer etching. Materials and reagents are varied systematically, so this pair needn't be a known or workable etch.", "surface": "fluorinated α-Al₂O₃(0001), with 10.2 F per nm². The reacting atom is one of the top Al atoms, chosen for its bonds to F. As prepared it has 2 O and 2 F as neighbours, of which 1 F is terminal. But the starting surface here is a rebuilt form that a search found, 0.97 eV below the prepared one in r²SCAN+rVV10, in which the Al atom has moved 5.5 Å and has 3 F and 3 O as neighbours.", "notation": "Each energy is that of its equation's right side less the left, so it's negative where energy is released. What isn't in square brackets is a gas.", "series": [{"series": "On fluorides and fluorinated surfaces, a metal atom takes 3 H in exchange for the surface's halide", "what_changes": "the surface", "here": "fluorinated α-Al₂O₃(0001), with 10.2 F per nm²"}, {"series": "On surfaces of Al₂O₃ that end in a halide, a metal atom takes 3 H in exchange for the surface's halide", "what_changes": "the face or the site", "here": "fluorinated α-Al₂O₃(0001), with 10.2 F per nm²"}, {"series": "On fluorinated α-Al₂O₃(0001), with 10.2 F per nm², one Al atom takes 3 of an anionic ligand in exchange for the surface's halide", "what_changes": "the ligand", "here": "H"}, {"series": "On fluorinated α-Al₂O₃(0001), with 10.2 F per nm², one Al atom takes one H after another", "what_changes": "their number", "here": 3}, {"series": "On fluorides and fluorinated surfaces, a metal atom takes as many H as its valence", "what_changes": "the surface", "here": "fluorinated α-Al₂O₃(0001), with 10.2 F per nm²"}], "method": {"slab": "The slab was cut from the bulk crystal, with 4 Al–O₃–Al layers, of which the lowest is held. Some of the top layer's O were each exchanged for two F, at places that were sought with the learned potential PET-MAD and ranked in r²SCAN+rVV10. Its back has the same ending, which is held too. For this record DFT relaxed all but the 42 held atoms of the slab's 154 (Al₅₆O₇₀F₂₈), in a periodic cell of 12.58 by 12.58 Å at 120° (1.37 nm²) that is 30 Å high.", "dft": "Plane-wave PAW DFT in our DFT code, with a cutoff of 570 eV (around which the plane waves fade out), the Γ point alone, Gaussian smearing of 0.02 eV and a dipole correction. Each gas is one molecule in a box, at the same cutoff. Structures were converged on r²SCAN+rVV10's own forces, to 0.03 eV/Å unless a doubt says otherwise, by our optimiser, in which a learned potential only chooses the next point. Each energy is then a single point with a search for lower electronic states, magnetic ones included. The values in HSE06-D3(BJ), rev-vdW-DF2, RPBE and ωB97M-V are such single points on r²SCAN+rVV10's structures, and not those methods' own minima or saddles. RPBE has no dispersion term, so can put a state that dispersion binds, as it does a large adsorbed molecule, far too high. The values on a finer k-mesh are single points on the same structures.", "search": "Each changed surface was searched with the potential PET-MAD-S 1.6, learned from r²SCAN without spin, with D3(BJ) added, in 432 to 672 relaxations from random starts, short hot dynamics, ligands placed anew and hops of anions. Only forms in which every ligand is whole and bonded to the reacting atom, and no other metal atom has moved by over 1.6 Å, were counted. Those counts include a deeper search, from new starts and with more moves of anions, for the starting surface, the surface with 2 H on its Al atom and 2 F fewer and the surface without its Al atom and 3 F. The prepared surface stays the start unless DFT puts another form over 0.1 eV lower. A further search began from a form of the state before that DFT had relaxed. The vacancy was also searched without the limit on moves, which found nothing over 0.1 eV below the given form. More starts were then made from these states' forms and their relatives' (with other ligands, or more or fewer, on this slab or a like one), and most were first relaxed and ranked with a second learned potential. Such a start led DFT to the given form of [the starting surface], [the surface with 2 H on its Al atom and 2 F fewer] and [the surface without its Al atom and 3 F]. This record's counts and times leave out that ranking, and the starts that weren't kept. Molecules' shapes and spins were searched with the learned potential OrbMol-v2. DFT relaxed the lowest one or few of each, and its own lowest is given. A lower form may exist."}, "known_errors": ["This sort missed our check against the temperatures at which chlorosilanes and TiCl₄ begin to etch fluoride powders, which tests only an order. Over 17 cases, the energy of an atom's whole removal from one flat face in r²SCAN+rVV10 put 28 of 38 like pairs (74%) in the measured order, where the mark was 75% and chance gives 50%. Those cases rest on seven slabs, and no other ligand or sort of surface was tested.", "A search with twice the effort and another seed led DFT to a form of one of the changed surfaces over 0.1 eV lower in 11 of 46 repeated cases (by up to 1.33 eV). Those repeats were made without any deeper search. On halides, slabs with 1.5 to 2.1 times the atoms changed 12 cases' energies by 0.076 eV on average (2.1% of their mean size), and by at most 0.22. VASP, on the same structures and where it found the same total moments, changed 26 cases' energies by 0.035 eV on average (1.3% of their mean size), and by at most 0.18. A finer k-mesh changed 24 cases' energies by 0.007 eV on average (0.2% of their mean size), and by at most 0.08.", "With two or more ligands on the atom, one search alone can miss a far lower form. ", "Molecules and crystals passed our check of the changes between like cases, against measured or tabulated enthalpies, which include the vibrations that these energies lack. r²SCAN+rVV10's mean errors, with their shares of the enthalpies' mean size, were 0.17 eV (5%) for 19 sublimations of halides, 0.10 eV (9%) for 13 gaseous dimers and adducts, 0.31 eV (33%) for 9 gas reactions that each exchange two to four F for Cl (half of it from InF₃ alone) and 0.33 eV (35%) for 4 reactions that form gaseous acetylacetonates. In the first two groups its values mostly lie above the enthalpies. On r²SCAN+rVV10's structures the four shares were 4, 8, 50 and 52% in HSE06-D3(BJ); 11, 10, 39 and 46% in rev-vdW-DF2; 43, 42, 41 and 53% in RPBE; 4, 5, 35 and 24% in ωB97M-V.", "Energies are electronic ones, extrapolated to no smearing, with no zero-point, thermal or entropy terms and no spin–orbit coupling. They hold for this slab and coverage, and the slab's size wasn't varied for this case.", "These are differences between minima. No barrier was calculated, nor any decomposition of the ligands, and each gas is the one written molecule, though some would condense or form larger ones."], "values": [{"quantity": "energy for the atom to leave as its plain halide", "definition": "[the starting surface] → [the surface without its Al atom and 3 F] + AlF₃", "eV": {"r²SCAN+rVV10": 4.46, "HSE06-D3(BJ)": 4.29, "rev-vdW-DF2": 3.89, "RPBE": 2.86, "ωB97M-V": 4.3, "r²SCAN+rVV10 on a finer k-mesh": 4.46}, "agreement": "The 4 methods with dispersion agree on the sign, and span 0.57 eV, or 13% of r²SCAN+rVV10's value. RPBE, without dispersion, has the same sign as r²SCAN+rVV10."}, {"quantity": "energy of the whole removal from this site", "definition": "[the starting surface] + 3 H₂ → [the surface without its Al atom and 3 F] + AlH₃ + 3 HF", "eV": {"r²SCAN+rVV10": 9.8, "HSE06-D3(BJ)": 9.1, "rev-vdW-DF2": 9.0, "RPBE": 7.66, "ωB97M-V": 9.35, "r²SCAN+rVV10 on a finer k-mesh": 9.8}, "agreement": "The 4 methods with dispersion agree on the sign, and span 0.80 eV, or 8% of r²SCAN+rVV10's value. RPBE, without dispersion, has the same sign as r²SCAN+rVV10."}, {"quantity": "dimerisation energy of the product", "definition": "2 AlH₃ → (AlH₃)₂", "eV": {"r²SCAN+rVV10": -1.8, "HSE06-D3(BJ)": -1.74, "rev-vdW-DF2": -1.59, "RPBE": -1.48, "ωB97M-V": -1.58, "r²SCAN+rVV10 on a finer k-mesh": -1.8}, "agreement": "The 4 methods with dispersion agree on the sign, and span 0.22 eV, or 12% of r²SCAN+rVV10's value. RPBE, without dispersion, has the same sign as r²SCAN+rVV10."}, {"quantity": "energy of the whole removal from this site by that reagent", "definition": "[the starting surface] + 3 SiH₄ → [the surface without its Al atom and 3 F] + AlH₃ + 3 SiH₃F", "eV": {"r²SCAN+rVV10": 6.33, "HSE06-D3(BJ)": 6.11, "rev-vdW-DF2": 5.69, "RPBE": 4.74, "ωB97M-V": 6.04, "r²SCAN+rVV10 on a finer k-mesh": 6.33}, "agreement": "The 4 methods with dispersion agree on the sign, and span 0.64 eV, or 10% of r²SCAN+rVV10's value. RPBE, without dispersion, has the same sign as r²SCAN+rVV10."}], "notes": ["In 144 relaxations, from the site as it was prepared, the potential found no minimum for the Al atom with 3 H on it, or for a state on the way to it. Most often a ligand broke up or bonded to another atom than a metal's. So the values that need it aren't given.", "In the search for the surface with 2 H on its Al atom and 2 F fewer, the learned potential met a form 0.60 eV below the given one, in which a ligand was no longer bonded to the reacting atom, and which DFT didn't calculate. That form was passed over, so the state may be metastable.", "With 2 H, a ligand is mainly bonded to a neighbouring Al atom."], "states": {"about": "All of these are r²SCAN+rVV10's, unless a key names another method. An atom's number is its place in the cell, and a bonded neighbour is any atom within about 1.3 times the sum of the covalent radii. A slab's gap and edges are those of the whole thin slab at its k-points, surface states and underside included, so they aren't the material's own. Where a molecule has no bound empty level, its LUMO is a state of its box. The dipole is the whole cell's, and is positive where its positive end is on top. Numbers differ from state to state. Positions are those of the reacting atom, its ligands and their bonded neighbours, or of the atoms around a vacancy, with the vacuum along +z.", "each": [{"state": "the starting surface", "formula": "Al₅₆O₇₀F₂₈", "other_starts_relaxed_by_dft_lie_higher_by_eV": [0.2, 0.27, 0.4, 0.97], "bonded_neighbours_Å": {"Al144": "F136 1.73, F149 1.85, F150 1.91, O127 1.89, O125 1.92, O121 1.93"}, "bonds_that_tie_it_to_the_surface_Å": {"Al144": [1.73, 1.85, 1.89, 1.91, 1.92, 1.93]}, "bader_charges_e": {"Al144": 2.62}, "gap_eV": {"r²SCAN+rVV10": 5.84, "HSE06-D3(BJ)": 6.89}, "band_edges_from_the_vacuum_eV": {"r²SCAN+rVV10": {"highest_filled": -8.89, "lowest_empty": -3.05}, "HSE06-D3(BJ)": {"highest_filled": -9.8, "lowest_empty": -2.9}}, "dipole_e_Å": 0.89, "positions_Å": "O121 10.51 3.51 14.92; O125 9.64 1.13 14.73; O127 12.09 1.51 14.76; F136 9.49 2.67 16.96; Al144 10.77 1.96 16.04; F149 10.54 0.27 16.77; F150 12.40 2.51 16.88"}, {"state": "the surface with 2 H on its Al atom and 2 F fewer", "formula": "Al₅₆H₂O₇₀F₂₆", "other_starts_relaxed_by_dft_lie_higher_by_eV": [0.57, 0.76, 0.82], "bonded_neighbours_Å": {"Al144": "F149 1.72, H153 1.82, O127 1.86, O125 1.88, O121 1.92"}, "bonds_that_tie_it_to_the_surface_Å": {"Al144": [1.72, 1.86, 1.88, 1.92]}, "ligands'_bonds_to_metal_atoms_Å": ["H: H153–Al143 1.75, H153–Al144 1.82", "H: H154–Al144 2.10, H154–Al145 1.66"], "rise_from_its_starting_place_Å": -0.04, "bader_charges_e": {"Al144": 2.56, "H153": -0.78, "H154": -0.76, "sum over the ligands": -1.54}, "gap_eV": {"r²SCAN+rVV10": 5.05, "HSE06-D3(BJ)": 6.1}, "dipole_e_Å": 0.95}, {"state": "H₂", "formula": "H₂", "bonded_neighbours_Å": {"H1": "H2 0.74"}, "bader_charges_e": {"H1": 0.0, "H2": 0.0}}, {"state": "HF", "formula": "HF", "bonded_neighbours_Å": {"H1": "F2 0.92"}, "bader_charges_e": {"H1": 0.72, "F2": -0.72}}, {"state": "the surface without its Al atom and 3 F", "formula": "Al₅₅O₇₀F₂₅", "other_starts_relaxed_by_dft_lie_higher_by_eV": [0.55, 0.56, 0.66, 0.76, 0.76, 0.93], "bonded_neighbours_Å": {"O125": "Al143 1.69, Al119 1.81, Al106 1.92", "O127": "Al144 1.74, Al113 1.78, Al106 1.87", "O121": "Al141 1.74, Al117 1.78, Al106 1.86", "Al141": "F147 1.64, F134 1.88, O133 1.74, O121 1.74", "Al143": "O125 1.69, O120 1.70, O129 1.71", "F148": "Al144 1.64", "Al119": "O133 1.77, O125 1.81, O88 1.90, O101 1.94, O98 2.00, F136 1.81", "F136": "Al119 1.81, Al110 1.83"}, "gap_eV": {"r²SCAN+rVV10": 5.66, "HSE06-D3(BJ)": 6.65}, "dipole_e_Å": 0.97, "positions_Å": "Al119 8.04 1.61 13.92; O121 10.47 3.60 14.77; O125 9.54 1.13 14.81; O127 12.18 1.55 14.78; F136 6.96 0.37 14.67; Al141 8.96 3.99 15.53; Al143 9.84 -0.53 15.00; F148 13.44 2.67 17.14"}, {"state": "AlH₃", "formula": "AlH₃", "bonded_neighbours_Å": {"Al1": "H3 1.58, H2 1.58, H4 1.58"}, "bader_charges_e": {"Al1": 2.27, "H2": -0.76, "H3": -0.76, "H4": -0.76}, "homo_lumo_gap_eV": {"r²SCAN+rVV10": 5.46, "HSE06-D3(BJ)": 6.05}, "positions_Å": "Al1 7.75 8.09 7.79; H2 9.26 8.27 7.39; H3 6.75 7.37 6.80; H4 7.23 8.63 9.19"}, {"state": "AlF₃", "formula": "AlF₃", "bonded_neighbours_Å": {"Al1": "F4 1.63, F3 1.63, F2 1.63"}, "bader_charges_e": {"Al1": 2.6, "F4": -0.87}}, {"state": "(AlH₃)₂", "formula": "Al₂H₆", "bonded_neighbours_Å": {"Al1": "H2 1.57, H3 1.57, H8 1.73, H4 1.73", "Al5": "H7 1.57, H6 1.57, H4 1.73, H8 1.73"}, "bader_charges_e": {"Al1": 2.3, "Al5": 2.3, "H8": -0.83}}, {"state": "SiH₄", "formula": "SiH₄", "bonded_neighbours_Å": {"Si1": "H2 1.48, H4 1.48, H3 1.48, H5 1.48"}, "bader_charges_e": {"Si1": 2.77, "H5": -0.69}}, {"state": "SiH₃F", "formula": "SiH₃F", "bonded_neighbours_Å": {"Si1": "H3 1.48, H2 1.48, H4 1.48, F5 1.60"}, "bader_charges_e": {"Si1": 2.96, "H4": -0.7, "F5": -0.87}}]}, "run_times": ["r²SCAN+rVV10 relaxation in our DFT code, with the learned potential PET-MAD choosing the steps, 31 runs (150 to 154 atoms): 70 to 509 s each on 16 vCPUs (AMD EPYC, AMD EPYC 9755, Intel Xeon, Intel Xeon 6975P-C).", "r²SCAN+rVV10 single point in our DFT code, with a search for lower electronic states, 34 runs (150 to 154 atoms): 54 to 394 s each on 16 vCPUs (AMD EPYC, AMD EPYC 9755, Intel Xeon, Intel Xeon 6975P-C).", "search for low forms with the learned potential PET-MAD and D3(BJ), 13 runs (150 to 154 atoms): 774 to 7,473 s each on 16 vCPUs (AMD EPYC, Intel Xeon).", "search for low forms with the learned potential PET-MAD and D3(BJ), 2 runs (154 atoms): 2,964 to 3,187 s each on 32 vCPUs (AMD EPYC, Intel Xeon).", "rev-vdW-DF2 single point in our DFT code, with a search for lower electronic states, 4 runs (150 to 154 atoms): 94 to 110 s each on 16 vCPUs (AMD EPYC 9755).", "RPBE single point in our DFT code, with a search for lower electronic states, 4 runs (150 to 154 atoms): 62 to 79 s each on 16 vCPUs (AMD EPYC 9755).", "HSE06-D3(BJ) single point in our DFT code, with a search for lower electronic states, 4 runs (150 to 154 atoms): 13 to 21 s each on one H100.", "ωB97M-V single point in our DFT code, with a search for lower electronic states, 4 runs (150 to 154 atoms): 31 to 36 s each on one H100.", "search for a molecule's low forms with the learned potential OrbMol-v2, 7 runs (2 to 7 atoms): 9 to 21 s each on 8 vCPUs (AMD EPYC, Intel Xeon).", "r²SCAN+rVV10 relaxation of a molecule in our DFT code, with the learned potential OrbMol-v2 choosing the steps, 7 runs (2 to 8 atoms): 10 to 37 s each on 16 vCPUs (AMD EPYC).", "r²SCAN+rVV10 single point of a molecule in our DFT code, with a search for lower electronic states, 14 runs (2 to 8 atoms): 27 to 117 s each on 8 vCPUs (AMD EPYC, Intel Xeon).", "rev-vdW-DF2 single point of a molecule in our DFT code, with a search for lower electronic states, 7 runs (2 to 8 atoms): 16 to 48 s each on 8 vCPUs (AMD EPYC, Intel Xeon).", "RPBE single point of a molecule in our DFT code, with a search for lower electronic states, 7 runs (2 to 8 atoms): 8 to 49 s each on 8 vCPUs (AMD EPYC, Intel Xeon).", "HSE06-D3(BJ) single point of a molecule in our DFT code, with a search for lower electronic states, 7 runs (2 to 8 atoms): 19 to 70 s each on 8 vCPUs (AMD EPYC, Intel Xeon).", "ωB97M-V single point of a molecule in our DFT code, with a search for lower electronic states, 6 runs (2 to 5 atoms): 63 to 215 s each on 8 vCPUs (AMD EPYC, Intel Xeon).", "a run of our DFT code that needed more memory (8 atoms): 151 s on 8 vCPUs (Intel Xeon).", "ωB97M-V single point of a molecule in our DFT code, with a search for lower electronic states (8 atoms): 226 s on 16 vCPUs (Intel Xeon)."]}